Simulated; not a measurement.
{"step": "Mo(NH3)(OH)* → Mo(H2O)(NH2)*", "face": "β-Mo₂N(001)", "about": "Part of a network of reactions for the thermal atomic layer deposition of Mo2N on itself. The slab was cut from the crystal at rev-vdW-DF2's lattice (a = 4.244, c = 7.987 Å), and is 10.3 Å thick, with its lowest 67% of atoms held and Mo and N outermost. In rev-vdW-DF2 it had the lowest surface energy of 12 endings with the film's own formula, of 8 low-index faces that aren't polar, each in its smallest cell. In rev-vdW-DF2's tests of this slab with Cl, CO and an adatom, a finer k-mesh than the energies' moved an energy of adsorption by up to 0.03 eV (1.3%), a wider cell (where the site was the same) by 0.01 eV (0.4%), and more held layers by 0.01 eV (0.6%), where the percentages are of those energies' mean size. In rev-vdW-DF2 3.5% of the bulk crystal's phonon modes are imaginary, down to 125i cm⁻¹, so it may distort, though this slab didn't. By that functional's static energies this ending would take up more N wherever the film is stable, so a lone fragment here binds to a face that would probably be partly covered. Vibrations are taken on a rigid slab, so by the reduced mass the stretch of a bond to one of its N, other than H's, can be a quarter or more too low. The film is taken to be this form of the crystal, though it may grow in another, or be amorphous.", "method": "Plane-wave PAW DFT in our DFT code. rev-vdW-DF2 made the structures and vibrations, from starts that learned potentials proposed, and r²SCAN+rVV10, optB88-vdW and RPBE are single points on those structures. optB88-vdW is close kin to rev-vdW-DF2, so their agreement shows little, and RPBE has no dispersion, so it binds large fragments too weakly. A star marks what is adsorbed. Each fragment is alone in its cell on a clean face, where a film that grows is crowded and rough. Energies are electronic, with no zero-point energy unless they say so. The slab is Mo72N36, with its lowest 72 atoms held, in a cell of 1.08 nm² by 27.5 Å, with a dipole correction. Its k-mesh is 2×2 shifted for structures and 3×3 shifted for energies, which are extrapolated from a Gaussian smearing of 0.2 eV. Each energy had a search for lower electronic states. rev-vdW-DF2's also tested for a magnet, and the other methods have spin only where it found one. Wavenumbers are with the slab held still, so by the reduced mass the stretch of a bond to one of its atoms is too low, by up to about half where that atom is much the lighter. Reactants and products are each at their lowest found, and apart, from runs that aren't among those timed here. Atoms count as bonded within 1.22 times the sum of their covalent radii plus 0.1 Å, and hollows of different stacking aren't told apart.", "search": "The learned potential PET-MAD began 36 scans and 80 guesses with the bonds half made, and refined the lowest. Another learned potential climbed from 32 copies of the lowest tops. DFT tried 2 of the lowest paths, and a lower one may exist. Moves between sites and conformers are taken to be faster than the step. One calculator jumped between all these structures, which is the likely cause of any warning on its trajectory's energy.", "known_errors": ["Against 15 barriers of small molecules on Ru, Rh, Ir and NiAl, derived from measurements (three are those of functionals that match molecular beams, one of them RPBE), the mean absolute error was 0.41 eV (46% of the mean size) in rev-vdW-DF2, 0.50 (55%) in r²SCAN+rVV10, 0.35 (39%) in optB88-vdW and 0.16 (18%) in RPBE. On average rev-vdW-DF2 put the 7 from the gas 0.56 eV (77%) too low, the 5 splittings on the surface 0.29 eV (31%) too low and the 3 recombinations 0.28 eV (22%) too high. In rev-vdW-DF2, 29 differences between them of over 0.2 eV (0.87 on average) were 58% off, and 86% had the right sign. So rev-vdW-DF2 missed our pass mark (0.2 eV and 25%, with differences under 50% off and 85% right in sign). RPBE met it. Trends between faces are barely tested. No measured case had a halogen, a precursor or a large ligand, or was on Mo or a silicide.", "In all 26 whole reactions that were checked against tabulated enthalpies (of metal halides, carbonyls and RuO₄), all four methods put the way from the gaseous precursor to the film too far uphill, by a mean 1.6 to 1.9 eV a molecule (47% to 57% of the mean size). Their spread doesn't show this error, and how it's shared among the steps is unknown.", "A random 162 steps were searched again on PET-MAD alone, about three times as hard and from another seed. In rev-vdW-DF2 its top was over 0.1 eV lower (about 14% of a typical barrier) in 24, and that much higher in 11. Only 10 of the lower ones were converged saddles that lead to the products, and those were at most 0.5 eV lower.", "As a test of the program alone, VASP made r²SCAN+rVV10 single points on the same structures for 1099 steps of smaller fragments without spin. Its barriers differed from our DFT code's by a mean 0.004 eV (0.6% of their mean size), and by at most 0.03."], "outcome": "On the lowest proposed path DFT couldn't converge this step's saddle, so the barrier is only an estimate, which may be too high or too low. The top is no stationary point: DFT relaxed it with its reacting coordinates held where PET-MAD's path was highest, and with springs on any other bond within the adsorbate that was about to part. ", "reaction_energy_eV": {"rev-vdW-DF2": 0.35, "r²SCAN+rVV10": 0.37, "optB88-vdW": 0.38, "RPBE": 0.37, "range": "0.03 eV, 8% of their mean size (0.03 eV without RPBE)", "signs": "agree"}, "in_rev-vdW-DF2": {"apart": {"Mo(NH3)(OH)*": "Mo to 4 Mo; O to 1 Mo", "Mo(H2O)(NH2)*": "Mo to 4 Mo; N to 1 Mo"}, "at_the_top": {"bonds_to_the_slab_Å": {"Mo1–Mo(s)": [2.48, 2.5, 2.63, 2.72, 3.31], "O6–Mo(s)": [2.3]}, "own_bonds_Å": {"Mo1–N2": 2.1, "N2–H3": 1.02, "N2–H5": 1.02, "Mo1–O6": 2.42, "H4–O6": 1.09, "O6–H7": 0.98}, "bader_charge_e": -0.08, "bader_charges_e": {"Mo1": 0.49, "N2": -1.22, "H3": 0.35, "H4": 0.58, "H5": 0.35, "O6": -1.18, "H7": 0.55}, "work_function_eV": {"clean": 4.15, "with_it": 3.72}, "d_band_centre_of_the_bonded_atoms_when_clean_eV": -0.33, "largest_move_of_a_slab_atom_Å": 0.11, "wavenumbers_cm-1": "352i 51 76 104 145 152 177 284 340 407 535 548 574 767 948 1481 1527 1705 3381 3470 3567"}}, "notes": ["Past the top further bonds part, to give Mo(NH2)* + H2O*, so the path doesn't end at the equation's products, and any backward rate follows only from detailed balance."], "run_times": ["a search for a fragment's poses with the learned potential PET-MAD (115 atoms): 1,380 s on 16 vCPUs (AMD EPYC).", "a search for a step's saddles with the learned potential PET-MAD (115 atoms): 3,501 s on 16 vCPUs (AMD EPYC).", "rev-vdW-DF2 search for a saddle and its ends in our DFT code, with the learned potential PET-MAD choosing the steps (115 atoms): 7,192 s on 16 vCPUs (Intel Xeon).", "rev-vdW-DF2 relaxation of a slab in our DFT code (108 atoms): 56 s on 16 vCPUs (AMD EPYC).", "rev-vdW-DF2 single point on a slab in our DFT code, with a search for lower electronic states, 3 runs (108 to 115 atoms): 31 to 1,487 s each on 16 vCPUs (AMD EPYC, Intel Xeon).", "r²SCAN+rVV10 single point on a slab in our DFT code, with a search for lower electronic states, 2 runs (108 to 115 atoms): 227 to 253 s each on 16 vCPUs (AMD EPYC).", "optB88-vdW single point on a slab in our DFT code, with a search for lower electronic states, 2 runs (108 to 115 atoms): 81 to 95 s each on 16 vCPUs (AMD EPYC, Intel Xeon).", "RPBE single point on a slab in our DFT code, with a search for lower electronic states, 2 runs (108 to 115 atoms): 57 to 122 s each on 16 vCPUs (AMD EPYC, Intel Xeon).", "searches for saddles and their ends with a learned potential, and not DFT (115 atoms): 60 s on one shared H100.", "rev-vdW-DF2 force constants of an adsorbate by finite differences in our DFT code, 2 runs (115 atoms): 387 to 1,722 s each on 16 vCPUs (AMD EPYC, Intel Xeon)."]}